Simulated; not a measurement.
{"formula": "Ba2Ni(BO3)2", "space_group": "R-3m", "property": "effective masses", "method": {"name": "r²SCAN+U without spin–orbit coupling or phonons, as the bare bands' conductivity masses, averaged over each edge's carriers at 300 K", "program": "The DFT code and BoltzTraP2 26.3.1"}, "notes": ["A carrier's mass is the harmonic mean over directions.", "The distance to the next band is the least at one k-point, among the states within 0.1 eV of the edge.", "The masses are averaged over magnetic domains.", "The moments are held in their order, which a real crystal may have lost at 300 K. Another order, even of nearly the same energy, can halve or double a heavy mass.", "These masses can depend strongly on the U, and with the same U two codes differed by a quarter in one of our tests. Real carriers in such a crystal may hop as small polarons, which are left out.", "The remaining notes are on the crystal's structure and ground state.", "In our tests on oxides of divalent Mn or Ni, the gap in r²SCAN with a U was mostly too narrow, by up to 1.8 eV.", "r²SCAN+U can choose the wrong magnetic order, or give one to a crystal that really has none."], "caution": "Some of these results are doubtful; see the notes after them.", "structure": {"cell": {"a": 5.343, "c": 16.49}, "sites": [["Ba", "6c", 0, 0, 0.2239], ["Ni", "3a", 0, 0, 0], ["B", "6c", 0, 0, 0.4096], ["O", "18h", 0.1498, 0.8502, 0.5901]], "relaxed_in": "r²SCAN+U (U = 2.4 eV on Ni)", "starting_structure": "a calculated one from the Open Quantum Materials Database"}, "values": {"electron_mass_mₑ": 3.0, "electron_masses_by_direction_mₑ": {"in the ab plane": 2.8, "along c": 3.7}, "electron_density_of_states_mass_mₑ": 4.2, "effective_density_of_conduction_states_at_300_K_per_cm3": 2.2e+20, "distance_to_the_next_conduction_band_of_its_spin_eV": 0.19, "hole_mass_mₑ": 1.9, "hole_masses_by_direction_mₑ": {"in the ab plane": 1.4, "along c": 7.8}, "hole_density_of_states_mass_mₑ": 2.2, "effective_density_of_valence_states_at_300_K_per_cm3": 8e+19, "distance_to_the_next_valence_band_of_its_spin_eV": 0.01}, "ground_state": {"method": "r²SCAN+U", "program": "dft", "energy_above_hull_meV_per_atom": 5, "magnetic_order": "antiferromagnetic"}, "notes_on_the_results": {"notes": ["The magnetic cell is twice as large as the crystal's primitive cell. That folds the bands, so the next band can be the same one, brought from another wavevector."], "on_the_method": {"known_error": "We have no test on magnets or on bands as narrow as its electrons', whose masses depend strongly on the functional and the U, and whose real carriers often hop as small polarons."}}, "run_times": {"this_property": ["r²SCAN+U single point with band energies, 5 runs (22 atoms, 160 k-points, spin-polarised): from 27 s (bands at 63 k-points) to 78 s (bands at 320 k-points) on 16 vCPUs (AMD EPYC), summing to 5.0 min.", "BoltzTraP2, band interpolation and Boltzmann transport (22 atoms, 14 bands, 580 irreducible k-points): 9 s on 4 vCPUs (AMD EPYC).", "Together these used 80 vCPU-minutes."]}}